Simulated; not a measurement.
{"formula": "BaMg2In2", "space_group": "P4/nmm", "property": "electric field gradients and quadrupole couplings", "method": {"name": "r²SCAN", "program": "dft", "known_error": "In our tests on 74 crystals, 83 quadrupole couplings of various elements lay typically 10% from the measured ones, and within 25% four times in five, though small ones can be far off."}, "notes": ["The gradients are for atoms at rest. Vzz is the tensor's principal value of largest size. A coupling is the size of eQVzz/h, for the isotope's tabulated quadrupole moment Q (Stone, IAEA, INDC(NDS)-0833, 2021). A site's number counts its element's sites in the structure's order.", "Spin–orbit coupling is left out, which can move the gradients at and beside In. In our tests it moved some heavy elements' by next to nothing, and Bi's in Bi₂Se₃ by over half."], "caution": "Some of these results are doubtful; see the notes after them.", "structure": {"origin_choice": 2, "cell": {"a": 4.905, "c": 12.411}, "sites": [["Ba", "2c", 0.25, 0.25, 0.2497], ["Mg", "2a", 0.75, 0.25, 0], ["Mg", "2c", 0.25, 0.25, 0.6344], ["In", "2b", 0.75, 0.25, 0.5], ["In", "2c", 0.25, 0.25, 0.8671]], "relaxed_in": "r²SCAN", "starting_structure": "a calculated one from the Alexandria database"}, "values": {"sites": {"Ba": {"Vzz_1e21_V_per_m2": 3.24, "asymmetry": 0.0, "isotope": "137Ba", "quadrupole_coupling_size_MHz": 18.5, "highest_NQR_line_MHz": 9.25}, "Mg1": {"Vzz_1e21_V_per_m2": -0.05, "asymmetry": 0.0, "isotope": "25Mg", "quadrupole_coupling_size_MHz": 0.224, "highest_NQR_line_MHz": 0.067}, "Mg2": {"Vzz_1e21_V_per_m2": -0.23, "asymmetry": 0.0, "isotope": "25Mg", "quadrupole_coupling_size_MHz": 1.11, "highest_NQR_line_MHz": 0.332}, "In1": {"Vzz_1e21_V_per_m2": -11.3, "asymmetry": 0.0, "Vzz_axis": "along c", "isotope": "115In", "quadrupole_coupling_size_MHz": 211, "highest_NQR_line_MHz": 35.1}, "In2": {"Vzz_1e21_V_per_m2": 0.48, "asymmetry": 0.0, "Vzz_axis": "along c (towards a neighbouring Mg)", "isotope": "115In", "quadrupole_coupling_size_MHz": 9.02, "highest_NQR_line_MHz": 1.5}}}, "ground_state": {"method": "r²SCAN", "program": "dft", "energy_above_hull_meV_per_atom": 44, "magnetic_order": "none"}, "notes_on_the_results": {"notes": ["At In2, a coarser mesh of k-points changes the gradient by 13%.", "By Löwdin's projections, In1's p orbital along the axis of Vzz holds 1.04 electrons, and the two across it 0.77 each on average; In2's p orbital along the axis of Vzz holds 1.08 electrons, and the two across it 1.04 each on average. These counts move charge from anions to cations, so they compare only between sites with like neighbours, and to about 0.03 electron. In our tests such counts followed large changes of a gradient, but not always those of about 10%.", "At Ba, Mg1 and Mg2, a coarser mesh of k-points may change the gradient by up to a quarter, or by 0.04 × 10²¹ V/m² where it is small.", "The remaining notes are on the crystal's structure and ground state.", "The crystal lies 44 meV per atom above another structure of this formula, one from the Materials Project in space group I4/mmm."]}, "run_times": {"this_property": ["r²SCAN single point with electric field gradients, 2 runs (10 atoms): 9 s (648 k-points) and 14 s (1,352 k-points) on 16 vCPUs (AMD EPYC).", "r²SCAN single point (10 atoms, 294 k-points): 32 s on 4 vCPUs (Intel Xeon).", "Together these used 8.3 vCPU-minutes."]}}